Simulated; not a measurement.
{"formula": "RhIrO4", "space_group": "Cmmm", "property": "plasma frequency and Fermi velocity", "method": {"name": "r²SCAN", "program": "The DFT code and BoltzTraP2 26.3.1", "known_error": "In our tests on 28 metals, its plasma frequencies missed the measured ones by 13% in the median and were mostly too high, most of all in the magnets Fe and FeSn, at 1.7 and 2.6 times the measured."}, "notes": ["BoltzTraP2 interpolated the bands from 448 irreducible k-points. The sums over the Fermi surface are at 300 K, without spin–orbit coupling, averaged over magnetic domains. The plasma frequency is Drude's, unscreened. All electrons are taken to have one mean free path λ, which isn't calculated. Correlations that make electrons heavier are left out.", "These are the figures of the magnetic order that is given, and can change much with that order.", "The remaining notes are on the crystal's structure and ground state.", "Without a U, r²SCAN can turn an insulating oxide or halide with moments into a metal.", "r²SCAN can give a metal moments that are too large, or that the real one lacks, and can choose the wrong order."], "caution": "The crystal's structure or ground state is in some doubt; see the notes after the results.", "structure": {"cell": {"a": 6.323, "b": 6.377, "c": 3.127}, "sites": [["Rh", "2a", 0, 0, 0], ["Ir", "2c", 0.5, 0, 0.5], ["O", "4h", 0.1956, 0, 0.5], ["O", "4i", 0, 0.31, 0]], "relaxed_in": "r²SCAN", "starting_structure": "a calculated one from the Open Quantum Materials Database"}, "values": {"plasma_frequency_eV": 2.79, "rms_fermi_velocity_1e5_m_per_s": 2.62, "resistivity_times_mean_free_path_1e-16_ohm_m2": 17.6, "lowest_plasma_frequency_eV": 2.65, "highest_plasma_frequency_eV": 2.86, "resistivity_times_mean_free_path_along_best_axis_1e-16_ohm_m2": 16.0, "resistivity_times_mean_free_path_along_worst_axis_1e-16_ohm_m2": 20.0}, "ground_state": {"method": "r²SCAN", "program": "dft", "energy_above_hull_meV_per_atom": 0, "magnetic_order": "antiferromagnetic", "kind_of_order_is_decided_in_this_method": false}, "notes_on_the_results": {"notes": ["The plasma frequency is 2.86 eV along a, 2.85 along c and 2.65 along b, with a root mean square of 2.79. On their own k-mesh, these sums have 0.45 states per eV and atom at the Fermi level.", "The resistivity times λ is 16.0 × 10⁻¹⁶ Ω m² along c, 17.2 along a and 20.0 along b, with a harmonic mean of 17.6.", "The remaining notes are on the crystal's structure and ground state.", "The crystal's relaxation began in space group P2/m with 6 atoms in the primitive cell, and ended within 0.03 Å of the higher symmetry of space group Cmmm.", "The magnetic order is undecided, since the lowest states are too close to rank with confidence.", "Spin–orbit coupling takes the ground state's largest spin moment from 0.21 to 0.12 μB."]}, "run_times": {"this_property": ["r²SCAN single point with band energies, 3 runs (12 atoms, 702 k-points, spin-polarised): from 42 s (bands at 448 k-points) to 77 s (bands at 320 k-points) on 16 vCPUs (Intel Xeon), summing to 2.7 min.", "BoltzTraP2, band interpolation and Boltzmann transport, 2 runs (12 atoms, 10 bands): 6 s (170 irreducible k-points) and 6 s (448 irreducible k-points) on 4 vCPUs (AMD EPYC).", "Together these used 45 vCPU-minutes."]}}